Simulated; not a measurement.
{"step": "NiO(iPr-dad)* → NiO* + iPr-dad*", "abbreviations": {"iPr-dad": "1,4-diisopropyl-1,4-diazabutadiene, C8H16N2"}, "face": "Ni(111)", "about": "Part of a network of reactions for the thermal atomic layer deposition of Ni on itself. The slab was cut from the crystal at rev-vdW-DF2's lattice (a = 3.497 Å), and is 6.1 Å thick, with its lowest 50% of atoms held. It's a magnet in rev-vdW-DF2, with up to 0.7 μB on an atom, and the learned potentials that proposed its structures take no spin. In rev-vdW-DF2's tests of this slab with Cl, CO and an adatom, a finer k-mesh than the energies' moved an energy of adsorption by up to 0.01 eV (0.8%), a wider cell (where the site was the same) by 0.007 eV (0.4%), and more held layers by 0.01 eV (0.6%), where the percentages are of those energies' mean size. r²SCAN+rVV10 makes the clean slab a stronger magnet than rev-vdW-DF2 does (0.81 μB an atom against 0.65), and can stand apart on it: counted from CH₄ and H₂, it puts a C atom 0.48 eV higher, against at most 0.13 on the pure metals without spin.", "method": "Plane-wave PAW DFT in our DFT code. rev-vdW-DF2 made the structures and vibrations, from starts that learned potentials proposed, and r²SCAN+rVV10, optB88-vdW and RPBE are single points on those structures. optB88-vdW is close kin to rev-vdW-DF2, so their agreement shows little, and RPBE has no dispersion, so it binds large fragments too weakly. A star marks what is adsorbed. Each fragment is alone in its cell on a clean face, where a film that grows is crowded and rough. Energies are electronic, with no zero-point energy unless they say so. The slab is Ni100, with its lowest 50 atoms held, in a cell of 1.32 nm² by 25 Å, with a dipole correction. Its k-mesh is 2×2 shifted for structures and 2×2 shifted for energies, which are extrapolated from a Gaussian smearing of 0.2 eV. Each energy had a search for lower electronic states. rev-vdW-DF2's also tested for a magnet, and the other methods have spin only where it found one. Wavenumbers are with the slab held still, so by the reduced mass the stretch of a bond to one of its atoms is too low, by up to about half where that atom is much the lighter. Reactants and products are each at their lowest found, and apart, from runs that aren't among those timed here. Atoms count as bonded within 1.22 times the sum of their covalent radii plus 0.1 Å, and hollows of different stacking aren't told apart.", "search": "The learned potential PET-MAD began 32 scans, and refined the lowest, which it also tried at 24 other places. Another learned potential climbed from 32 copies of the lowest tops. DFT tried 3 of the lowest paths, and a lower one may exist. Moves between sites and conformers are taken to be faster than the step. One calculator jumped between all these structures, which is the likely cause of any warning on its trajectory's energy.", "known_errors": ["Against 15 barriers of small molecules on Ru, Rh, Ir and NiAl, derived from measurements (three are those of functionals that match molecular beams, one of them RPBE), the mean absolute error was 0.41 eV (46% of the mean size) in rev-vdW-DF2, 0.50 (55%) in r²SCAN+rVV10, 0.35 (39%) in optB88-vdW and 0.16 (18%) in RPBE. On average rev-vdW-DF2 put the 7 from the gas 0.56 eV (77%) too low, the 5 splittings on the surface 0.29 eV (31%) too low and the 3 recombinations 0.28 eV (22%) too high. In rev-vdW-DF2, 29 differences between them of over 0.2 eV (0.87 on average) were 58% off, and 86% had the right sign. So rev-vdW-DF2 missed our pass mark (0.2 eV and 25%, with differences under 50% off and 85% right in sign). RPBE met it. Trends between faces are barely tested. No measured case had a halogen, a precursor or a large ligand, or was on Mo or a silicide.", "In all 26 whole reactions that were checked against tabulated enthalpies (of metal halides, carbonyls and RuO₄), all four methods put the way from the gaseous precursor to the film too far uphill, by a mean 1.6 to 1.9 eV a molecule (47% to 57% of the mean size). Their spread doesn't show this error, and how it's shared among the steps is unknown.", "A random 162 steps were searched again on PET-MAD alone, about three times as hard and from another seed. In rev-vdW-DF2 its top was over 0.1 eV lower (about 14% of a typical barrier) in 24, and that much higher in 11. Only 10 of the lower ones were converged saddles that lead to the products, and those were at most 0.5 eV lower.", "As a test of the program alone, VASP made r²SCAN+rVV10 single points on the same structures for 1099 steps of smaller fragments without spin. Its barriers differed from our DFT code's by a mean 0.004 eV (0.6% of their mean size), and by at most 0.03."], "outcome": "The top is a saddle that was converged on DFT's forces, with a negative curvature along its mode. DFT relaxations from its two sides gave the structures before and after it. Those could stop at 0.05 eV/Å, so either may be a shelf and no true minimum.", "top_above_the_reactants_eV": {"rev-vdW-DF2": 1.13, "r²SCAN+rVV10": 0.98, "optB88-vdW": 1.22, "RPBE": 1.34, "range": "0.36 eV, 31% of their mean size (0.24 eV without RPBE)"}, "reaction_energy_eV": {"rev-vdW-DF2": 0.82, "r²SCAN+rVV10": 0.71, "optB88-vdW": 0.91, "RPBE": 0.87, "range": "0.20 eV, 24% of their mean size (0.20 eV without RPBE)", "signs": "agree"}, "rates": {"about": "By transition-state theory, at kT/h over the highest in free energy of the top and the two sides, with no tunnelling, diffusion or count of equivalent paths. Where two fragments meet, a constant is per site, and is to be multiplied by both coverages. The adsorbate's atoms vibrate harmonically on a rigid slab, with imaginary modes and those under 50 cm⁻¹ raised to that, which understates the entropy of what is loosely bound.", "°C": [200, 300, 400], "forward": {"rev-vdW-DF2_zero_point_change_to_the_top_eV": -0.06, "rev-vdW-DF2_prefactor_over_the_top_at_300_°C_per_s": "4.4e+12", "log10_rate_constant_per_s": {"rev-vdW-DF2": [1.2, 3.2, 4.6], "r²SCAN+rVV10": [2.8, 4.5, 5.8], "optB88-vdW": [0.2, 2.4, 3.9], "RPBE": [-1.1, 1.4, 3.1], "range": [3.9, 3.1, 2.7], "range_without_RPBE": [2.6, 2.1, 1.9]}}, "backward": {"rev-vdW-DF2_zero_point_change_to_the_top_eV": -0.04, "rev-vdW-DF2_prefactor_over_the_top_at_300_°C_per_s": "1.8e+12", "log10_rate_constant_per_s": {"rev-vdW-DF2": [9.3, 9.9, 10.2], "r²SCAN+rVV10": [9.7, 10.2, 10.5], "optB88-vdW": [9.3, 9.8, 10.2], "RPBE": [7.7, 8.5, 9.0], "range": [2.0, 1.7, 1.5], "range_without_RPBE": [0.4, 0.4, 0.3]}}}, "in_rev-vdW-DF2": {"apart": {"NiO(iPr-dad)*": "Ni to 3 Ni; N to 1 Ni; C to 1 Ni; O to 3 Ni", "NiO*": "Ni to 3 Ni; O to 3 Ni", "iPr-dad*": "N to 2 Ni (×2); C to 1 Ni (×2)"}, "along_the_path": {"before": {"eV_against_the_top_on_the_structures_mesh": -0.88, "parting_Ni1–N17_Å": 1.85, "bonded": "Ni to 3 Ni; N to 2 Ni; C to 1 Ni; O to 3 Ni"}, "top": {"eV_against_the_top_on_the_structures_mesh": 0.0, "parting_Ni1–N17_Å": 2.99, "bonded": "Ni to 4 Ni; N to 2 Ni; C to 1 Ni (×2); N to 1 Ni; O to 3 Ni"}, "after": {"eV_against_the_top_on_the_structures_mesh": -0.08, "parting_Ni1–N17_Å": 3.3, "bonded": "Ni to 4 Ni; N to 2 Ni (×2); C to 1 Ni (×2); O to 3 Ni"}}, "at_the_top": {"bonds_to_the_slab_Å": {"Ni1–Ni(s)": [2.28, 2.33, 2.59, 2.75], "N12–Ni(s)": [1.92, 1.97], "C13–Ni(s)": [2.01], "C15–Ni(s)": [2.02], "N17–Ni(s)": [1.89], "O28–Ni(s)": [1.87, 1.93, 1.94]}, "own_bonds_Å": {"C2–C6": 1.53, "C6–C8": 1.53, "C6–N12": 1.49, "N12–C13": 1.41, "C13–C15": 1.46, "C15–N17": 1.38, "N17–C18": 1.49, "C18–C20": 1.52, "C18–C24": 1.53, "Ni1–O28": 1.89}, "bader_charge_e": -1.19, "bader_charges_e": {"Ni1": 0.41, "C2": 0.01, "C6": 0.32, "C8": 0.02, "N12": -1.0, "C13": 0.25, "C15": 0.31, "N17": -1.0, "C18": 0.34, "C20": -0.01, "C24": 0.0, "O28": -0.94}, "work_function_eV": {"clean": 5.34, "with_it": 3.97}, "d_band_centre_of_the_bonded_atoms_when_clean_eV": -1.46, "moment_of_the_cell_μB": {"clean": 64.57, "with_it": 63.8}, "largest_move_of_a_slab_atom_Å": 0.29, "wavenumbers_cm-1": "36i 64 72 81 86 93 109 132 140 170 195 200 223 236 239 250 270 289 308 347 361 390 412 412 423 434 465 497 504 597 662 758 808 823 868 887 900 902 920 921 939 946 1063 1084 1096 1099 1136 1146 1164 1224 1276 1284 1303 1317 1322 1337 1338 1351 1357 1370 1401 1417 1422 1426 1428 1438 1447 1468 2636 2820 2879 2895 2922 2925 2929 2936 2965 2973 2986 2992 2992 3002 3004 3009", "structure_Å": "Ni1 0.00 0.00 1.81; C2 -1.08 5.88 3.44; H3 -1.97 5.58 4.02; H4 -1.37 6.67 2.73; H5 -0.35 6.30 4.15; C6 -0.45 4.70 2.71; H7 0.49 5.05 2.23; C8 -0.10 3.54 3.65; H9 -1.02 3.14 4.12; H10 0.57 3.89 4.45; H11 0.40 2.73 3.10; N12 -1.29 4.18 1.59; C13 -2.64 3.90 1.85; H14 -3.21 4.69 2.37; C15 -3.27 2.59 1.97; H16 -4.22 2.66 2.52; N17 -2.67 1.35 1.93; C18 -2.95 0.53 3.15; H19 -2.89 1.25 3.99; C20 -1.88 -0.52 3.38; H21 -2.03 -1.04 4.33; H22 -0.86 -0.02 3.49; H23 -1.87 -1.27 2.57; C24 -4.34 -0.10 3.17; H25 -5.13 0.64 2.96; H26 -4.54 -0.56 4.15; H27 -4.41 -0.89 2.40; O28 0.58 -1.72 1.29; Ni(s) -1.83 0.99 0.28; Ni(s) -0.69 -1.19 -0.07; Ni(s) 0.66 1.13 -0.05; Ni(s) 1.88 -1.06 0.12; Ni(s) -0.60 3.19 0.10; Ni(s) -1.82 5.33 0.08; Ni(s) -3.23 3.23 0.04; Ni(s) 0.60 -3.26 0.11"}}, "notes": ["Whatever has over nine atoms other than H is in a wider cell than the rest. Each energy is taken against its own cell's clean slab."], "doubts": ["Some of these results are doubtful; see the notes after them."], "notes_on_the_results": {"doubts": ["NiO(iPr-dad)* changes the cell's moment by -1.4 μB in rev-vdW-DF2, but by +0.8 in r²SCAN+rVV10, so their magnetic states may differ."]}, "run_times": ["a search for a fragment's poses with the learned potential PET-MAD (128 atoms): 999 s on 16 vCPUs (Intel Xeon).", "a search for a step's saddles with the learned potential PET-MAD (128 atoms): 3,223 s on 16 vCPUs (AMD EPYC).", "rev-vdW-DF2 search for a saddle and its ends in our DFT code, with the learned potential PET-MAD choosing the steps, 2 runs (128 atoms): 1,943 to 10,388 s each on 16 vCPUs (Intel Xeon).", "rev-vdW-DF2 relaxation of a slab in our DFT code (100 atoms): 535 s on 16 vCPUs (Intel Xeon).", "rev-vdW-DF2 single point on a slab in our DFT code, with a search for lower electronic states, 3 runs (100 to 128 atoms): 339 to 577 s each on 16 vCPUs (AMD EPYC, Intel Xeon).", "r²SCAN+rVV10 single point on a slab in our DFT code, with a search for lower electronic states, 2 runs (100 to 128 atoms): 732 to 783 s each on 16 vCPUs (AMD EPYC, Intel Xeon).", "optB88-vdW single point on a slab in our DFT code, with a search for lower electronic states, 2 runs (100 to 128 atoms): 296 to 526 s each on 16 vCPUs (AMD EPYC, Intel Xeon).", "RPBE single point on a slab in our DFT code, with a search for lower electronic states, 2 runs (100 to 128 atoms): 389 to 985 s each on 16 vCPUs (Intel Xeon).", "searches for saddles and their ends with a learned potential, and not DFT (128 atoms): 33 s on one shared H100.", "rev-vdW-DF2 force constants of an adsorbate by finite differences in our DFT code, 5 runs (128 atoms): 1,554 to 5,400 s each on 16 vCPUs (AMD EPYC, Intel Xeon)."]}